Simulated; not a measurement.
{"formula": "BiSbSe3", "space_group": "Pnma", "property": "surface energy and band edges", "of": {"face": "(0 0 1)", "termination": "Se, with Sb at 0.99 Å beneath it as cut"}, "method": {"name": "r²SCAN+rVV10 on a slab, with HSE06 for the band edges that are marked so", "program": "dft", "known_error": "In our tests on ten faces, ionisation energies were on average 0.4 eV off in HSE06 and 0.8 in r²SCAN, and up to 1.1 and 1.7 too low (MgO), and seven faces' affinities 0.3 and 0.4 eV off on average, and up to 0.9 and 1.2; the surface energy is untested."}, "notes": ["The cut breaks 4.5 Sb–Se (3.21 Å) bonds per nm², for the two new faces together.", "The slab is bare and stoichiometric. A learned potential (PET-OMat) chose its cut and starting positions, from which r²SCAN+rVV10 relaxed it, with its middle held. A reconstruction may have been missed.", "The remaining notes are on the crystal's structure and ground state.", "The ground state's band edges weren't searched for again with spin–orbit coupling, so its gap with that may be too wide. The ground state's two gaps alone don't show whether spin–orbit coupling has inverted the bands.", "Without spin–orbit coupling, the gap in r²SCAN+rVV10 of a compound of Pb, Bi or Po can be far wider than the real one, as it is in PbTe and Bi₂Te₃.", "With spin–orbit coupling a gap in r²SCAN+rVV10 is usually too narrow, unless the bands are inverted, so it needn't be nearer the real one than the gap without."], "caution": "Some of these results are doubtful; see the notes after them.", "structure": {"cell": {"a": 10.868, "b": 4.076, "c": 13.413}, "sites": [["Bi", "4c", 0.163, 0.25, 0.0378], ["Sb", "4c", 0.0363, 0.25, 0.6367], ["Se", "4c", 0.1457, 0.25, 0.4605], ["Se", "4c", 0.3183, 0.25, 0.2102], ["Se", "4c", 0.4741, 0.25, 0.6293]], "relaxed_in": "r²SCAN+rVV10", "starting_structure": "a calculated one from the Alexandria database", "slab": {"atoms": 40, "thickness_A": 26.8, "surface_cell": {"a": 4.08, "b": 10.87, "gamma": 90.0}}}, "values": {"surface_energy_J_per_m2": 0.19, "ionisation_energy_eV": 5.58, "electron_affinity_eV": 4.45, "ionisation_energy_hse06_eV": 5.73, "electron_affinity_hse06_eV": 4.34, "gap_at_face_eV": 1.13, "tensile_surface_stress_averaged_over_directions_N_per_m": 0.2, "outer_atoms_move_out_from_slab_middle_A": {"Se": 0.02}}, "ground_state": {"method": "r²SCAN+rVV10", "program": "dft", "energy_above_hull_meV_per_atom": 13, "magnetic_order": "none"}, "notes_on_the_results": {"notes": ["The values leave out spin–orbit coupling, which takes the crystal's gap from 1.13 to 0.69 eV, and can move both band edges. If it inverts the bands, the real face may have states that cross the gap.", "The remaining notes are on the crystal's structure and ground state.", "Another structure of this formula, one from the Materials Project in space group Pnma too but with its atoms arranged differently, lies 8 meV per atom below the crystal."]}, "run_times": {"this_property": ["The learned potential PET-OMat, first guess at the structure, which DFT may not use (20 atoms): 11 s on 4 vCPUs (AMD EPYC).", "The learned potential PET-OMat, screening and relaxations of candidate slabs, 3 runs (at most 128 atoms): from 99 s (1 face) to 8.8 min (14 faces) on 16 vCPUs (AMD EPYC), summing to 14 min.", "r²SCAN+rVV10 relaxation in a fixed cell, 7 runs (cell with vacuum): from 20 s (20 atoms, 8 k-points, 6 steps) to 5.0 min (100 atoms, 6 k-points, 6 steps) on 16 vCPUs (AMD EPYC), summing to 13 min.", "r²SCAN+rVV10 single point, 4 runs (20 atoms): from 20 s (20 k-points) to 34 s (10 k-points, cell with vacuum) on 4 vCPUs (AMD EPYC), summing to 1.7 min.", "r²SCAN+rVV10 single point, 11 runs: from 11 s (20 atoms, 63 k-points) to 2.6 min (100 atoms, 7 k-points, cell with vacuum) on 16 vCPUs (AMD EPYC), summing to 11 min.", "r²SCAN+rVV10 single point with band energies, 3 runs (cell with vacuum): from 75 s (40 atoms, 10 k-points, bands at 21 k-points) to 8.3 min (100 atoms, 7 k-points, bands at 15 k-points) on 16 vCPUs (AMD EPYC), summing to 12 min.", "r²SCAN+rVV10 single point with band energies, 2 runs (20 atoms, bands at 1 k-point): 17 s (12 k-points) and 25 s (32 k-points) on 4 vCPUs (AMD EPYC).", "HSE06 single point with band energies (20 atoms, 32 k-points, bands at 5 k-points): 67 s on 32 vCPUs (AMD EPYC).", "HSE06 single point, 3 runs (cell with vacuum): from 40 s (20 atoms, 6 k-points) to 11 min (60 atoms, 4 k-points) on 16 vCPUs (AMD EPYC), summing to 15 min.", "Together these used 18 vCPU-hours.", "These runs were for 4 cuts of its faces together."]}}